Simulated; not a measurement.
{"formula": "Bi3O2(AsO4)2", "space_group": "P-1", "property": "relaxed structure and formation energy", "method": {"name": "r²SCAN", "program": "dft", "known_error": "On oxides and halides in our tests, it missed measured formation enthalpies by 0.07 eV per atom and volumes by 1% on average. Its competing phases and elements may have used any of our builds. Put on one zero, their energies agreed within 0.13 meV per atom in nine of ten, but about one magnetic run in fifty ended in another state."}, "notes": ["A learned potential took the relaxation's first steps, and DFT finished it. No distortion of lower symmetry was looked for, except any that an order of spins or orbitals brings, so the crystal may be unstable against one.", "The values with spin–orbit coupling rest on a further run, with no atom moved and the spins started along c. All the others leave it out. In our tests on four compounds of Pb, formation energies lay 0.12 eV per atom below measured enthalpies on average without the coupling, and 0.03 below with it.", "The hull is built from a list of measured and predicted phases of these elements, in the same method. Most of those were relaxed by a learned potential and then loosely by DFT, which in a few left the potential's cell as it was.", "Without spin–orbit coupling, which lowers free atoms of Tl, Pb, Bi and Po, the cohesive energy is too high.", "A label such as Bi1 counts that element's sites, in the structure's order.", "The formation energy is relative to rhombohedral Bi, black As (not its usual form) and O₂ molecules.", "Our list of phases has no other structure of this formula, so none was compared.", "Its gap is called direct or indirect in the zone of the magnetic cell, which is twice as large as the crystal's primitive cell and folds its bands.", "r²SCAN can choose the wrong magnetic order, or give one to a crystal that really has none."], "caution": "Some of these results are doubtful; see the notes after them.", "values": {"formation_energy_eV_per_atom": -1.305, "energy_above_hull_meV_per_atom": 59, "cohesive_energy_eV_per_atom": 4.04, "band_gap_eV": 0.31, "gap_is_direct": false, "least_direct_gap_eV": 0.33, "density_g_per_cm3": 7.42, "volume_Å3_per_atom": 13.98, "magnetic_order": "antiferromagnetic", "kind_of_order_is_decided_in_this_method": true, "net_moment_μB_per_formula_unit": 0.0, "formation_energy_with_spin_orbit_eV_per_atom": -1.204, "band_gap_with_spin_orbit_eV": 0.31, "dimensions_of_bonding": 3, "is_polar": false, "nearest_neighbours_Å": {"As–O": 1.68, "Bi–O": 2.15}, "neighbours": {"Bi1": "9 O at 2.20 to 3.10 Å [1 more O at 3.28 Å]", "Bi2": "7 O (5 at 2.15 to 2.59 and 2 at 2.97 to 3.02 Å) [1 more O at 3.17 Å]", "Bi3": "7 O at 2.22 to 2.59 Å", "As1 and As2": "4 O at 1.68 to 1.70 Å [AsO₄ tetrahedron, angles 100 to 118°]", "O1, O3 and O4": "1 As at 1.68 to 1.70 Å and 2 Bi at 2.30 to 2.59 Å", "O2": "4 Bi (3 at 2.15 to 2.30 and 1 at 3.03 Å)", "O5": "3 Bi (1 at 2.20, 1 at 2.21 and 1 at 2.49 Å, the nearest two 115° apart)", "O6": "1 As at 1.70 Å and 1 Bi at 2.24 Å (As–O–Bi 126°)", "O7, O8, O9 and O10": "1 As at 1.68 to 1.70 Å and 2 Bi (1 at 2.22 to 2.45 and 1 at 2.79 to 3.02 Å)"}, "shortest_distances_of_other_pairs_Å": {"Bi–As": 3.41, "Bi–Bi": 3.67}, "lowest_mixture_of_other_formulas": [{"formula": "BiAsO4", "space_group": "I4_1/a", "share_of_atoms": 0.8, "formation_energy_eV_per_atom": -1.43, "structure_is_from": "the Materials Project"}, {"formula": "BiO2", "space_group": "C2/c", "share_of_atoms": 0.2, "formation_energy_eV_per_atom": -1.1, "structure_is_from": "the Materials Project"}], "energy_above_that_mixture_meV_per_atom": 59}, "measured": ["Measured: volume 14.34 Å³/atom (diffraction)."], "structure": {"cell": {"a": 6.956, "b": 7.224, "c": 9.451, "alpha": 111.63, "beta": 106.48, "gamma": 90.97}, "sites": [["Bi", "2i", 0.1997, 0.333, 0.4008], ["Bi", "2i", 0.2274, 0.1131, 0.9847], ["Bi", "2i", 0.2722, 0.7292, 0.1932], ["As", "2i", 0.237, 0.4647, 0.7938], ["As", "2i", 0.3111, 0.8663, 0.5999], ["O", "2i", 0.0601, 0.4785, 0.6328], ["O", "2i", 0.0977, 0.9432, 0.1076], ["O", "2i", 0.1155, 0.3435, 0.873], ["O", "2i", 0.1223, 0.8939, 0.6803], ["O", "2i", 0.2147, 0.385, 0.1884], ["O", "2i", 0.2626, 0.9273, 0.4372], ["O", "2i", 0.3546, 0.6827, 0.9477], ["O", "2i", 0.3819, 0.6335, 0.5418], ["O", "2i", 0.3963, 0.33, 0.7056], ["O", "2i", 0.4786, 0.0041, 0.2458]], "relaxed_in": "r²SCAN", "before_relaxation": {"source": "a calculated one from the Alexandria database", "space_group": "P-1", "cell": {"a": 7.013, "b": 7.455, "c": 9.536, "alpha": 111.6, "beta": 105.9, "gamma": 91.71}, "sites": [["Bi", "2i", 0.2005, 0.3396, 0.4012], ["Bi", "2i", 0.2227, 0.1187, 0.987], ["Bi", "2i", 0.2736, 0.7317, 0.1936], ["As", "2i", 0.2349, 0.4595, 0.7918], ["As", "2i", 0.3095, 0.8638, 0.6021], ["O", "2i", 0.0579, 0.4752, 0.6306], ["O", "2i", 0.1026, 0.9419, 0.1054], ["O", "2i", 0.1062, 0.3376, 0.8687], ["O", "2i", 0.119, 0.8862, 0.6855], ["O", "2i", 0.2176, 0.387, 0.1886], ["O", "2i", 0.259, 0.9243, 0.4386], ["O", "2i", 0.358, 0.6722, 0.9493], ["O", "2i", 0.3881, 0.637, 0.5467], ["O", "2i", 0.3926, 0.3262, 0.6992], ["O", "2i", 0.4838, 0, 0.2401]]}}, "notes_on_the_results": {"notes": ["Through its 9 O, Bi1 shares edges with 5 Bi and 1 As, and corners with 2 Bi and 5 As. Through its 7 O, Bi2 shares edges with 5 Bi, and corners with 2 Bi and 4 As. Through its 7 O, Bi3 shares edges with 3 Bi, and corners with 4 Bi and 5 As. Through its 4 O, As1 shares an edge with 1 Bi, and corners with 6 Bi. Through its 4 O, As2 shares corners with 8 Bi.", "Spin–orbit coupling changes the gap by at most a third, and on average narrows the direct gaps by under a third of the least one, so the bands are taken not to be inverted by it. Its band edges weren't searched for again with spin–orbit coupling, so its gap with that may be too wide.", "In r²SCAN, a gap as narrow as this crystal's is often half the real one, or less.", "By the formula's charges, its Bi has a partly filled s shell, so in the real crystal those ions may split into two valences, and have no moments. In our tests the lowest forms of BaBiO₃, SrBiO₃ and BiO₂ had two Bi sites and no moments."]}, "run_times": {"relaxation_and_ground_state": ["The learned potential PET-MAD, first guess at the structure, which DFT may not use (30 atoms): 12 s on 4 vCPUs (Intel Xeon).", "r²SCAN single point, 42 runs: from 11 s (30 atoms, 48 k-points, spin-polarised, light settings) to 83 s (60 atoms, 30 k-points, spin-polarised, light settings) on 16 vCPUs, summing to 27 min.", "r²SCAN relaxation (30 atoms, 48 k-points, spin-polarised, 7 steps): 93 s on 16 vCPUs (Intel Xeon).", "r²SCAN single point with band energies, 3 runs (60 atoms, spin-polarised): from 80 s (3×3×3 k-mesh, bands at 13 k-points) to 3.4 min (60 k-points, bands at 44 k-points) on 16 vCPUs, summing to 6.8 min.", "r²SCAN+SOC single point with band energies (60 atoms, 3×3×3 k-mesh, bands at 13 k-points): 6.6 min on 16 vCPUs (Intel Xeon).", "Together these used 11 vCPU-hours."]}}